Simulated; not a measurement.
{"film": "Ni", "face": "Ni(111)", "precursor": "Ni(CO)4", "co_reactants": ["chd"], "abbreviations": {"chd": "1,3-cyclohexadiene, C6H8", "C6H6": "benzene, C6H6"}, "about": "A calculated cycle of thermal atomic layer deposition (ALD), in growth on one face of the film itself, so it says nothing of nucleation on another material. Its values are calculated, and use a measurement only where they say so. The precursor and the process may never have been tried, and volatility wasn't calculated. * marks an adsorbed species, (g) a gas and (s) a solid. Formulas show which atoms are joined, and no multiple bonds.", "caveat": "In rev-vdW-DF2's tests of this slab with Cl, CO and an adatom, a finer k-mesh than the energies' moved an energy of adsorption by up to 0.01 eV (0.8%), a wider cell (where the site was the same) by 0.007 eV (0.4%), and more held layers by 0.01 eV (0.6%), where the percentages are of those energies' mean size. r²SCAN+rVV10 makes the clean slab a stronger magnet than rev-vdW-DF2 does (0.81 μB an atom against 0.65), and can stand apart on it: counted from CH₄ and H₂, it puts a C atom 0.48 eV higher, against at most 0.13 on the pure metals without spin.", "series": ["Thermal ALD on Ni(111) with chd, in which the metal's precursor changes", "Thermal ALD on Ni(111) from Ni(CO)4, in which the co-reactant changes", "Thermal ALD from Ni(CO)4 and chd, in which the film or its face changes"], "conditions": "Ni(CO)4 at 10 Pa for 2 s, then chd at 100 Pa for 10 s, each followed by 5 s in vacuum.", "method": {"slab": "The slab was cut from the crystal at rev-vdW-DF2's lattice (a = 3.497 Å), and is 6.1 Å thick, with its lowest 50% of atoms held. It's a magnet in rev-vdW-DF2, with up to 0.7 μB on an atom, and the learned potentials that proposed its structures take no spin.", "dft": "Plane-wave PAW DFT in our DFT code. Each adsorbed fragment and each step was calculated alone on a slab about 11 to 14 Å wide. Learned potentials proposed poses and paths, and rev-vdW-DF2 gave the structures and the adsorbates' harmonic vibrations. r²SCAN+rVV10, optB88-vdW and RPBE are single points on those. optB88-vdW is close kin to rev-vdW-DF2, so their agreement shows little. RPBE has no dispersion, and can leave a molecule unbound on those structures, which acts as a false barrier to its landing, so its kinetics means little for bulky precursors.", "network": "The steps were listed by rule: the loss of each ligand, the scissions of small fragments, chosen transfers of H and of ligands, and the ways to volatile products. A step outside that list may be faster. A metal complex or silane that any of our cycles doses is taken only in the pose in which it lands, even where a step makes it on the face. Some have a form that is lower by 0.2 to about 2 eV, so such a step can be far too slow. A larger ligand breaks down only by the one or two routes that a rough search with the learned potential PET-MAD found easiest, and takes H in one order. That choice matters: for one Ru precursor, adding other cycles' carbon fragments cut the growth 7 to 600 times, and the precursor's own deposition thousands of times.", "rates": "Harmonic transition-state theory, on the adsorbates' own modes less a saddle's lowest, with those under 50 cm⁻¹ raised to that, and ideal gases with their full entropy. There's no tunnelling, and equivalent paths count once. Diffusion and a molecule's landing in its adsorbed state are assumed to have no barrier. An atom joins or leaves a solid, with no barrier, as a bare adatom. On a flat face a lone one usually lies well above the solid, so the last ligand may leave more easily at a real step or island. A metal atom can also do so with one of the face's O, as at a kink, and in a further run with one halogen. Either can give etching, which may or may not be real. Where DFT's layers of a compound film's own elements, or of Al or Zn, gather into islands, atoms also pass straight between those and the solids, which can speed etching as well as growth, though a step's values are a lone adatom's. Other atoms first have to leave theirs.", "simulation": "Our own mean-field rate equations, with 15 sites a nm² and nothing fitted to measurements, ran from the clean face for up to 100 cycles. Residues can go on building up for thousands, so even a growth that isn't marked as still changing may later fall, or stop. By-products never return, one with a metal, Si or B but no C or H leaves no faster than its vapour pressure in that functional allows (where it isn't also a reactant, and the calculated solids and 100 Pa of O2 can make it up; RPBE's is often many powers of ten above the others', and can give false etching), and the face keeps its structure. In a cycle, residues stay on top and block the face, and a solid that their chemical potentials favour is only noted. The precursor was also run by itself, on the steps that all its cycles on this face share, and once more with its metal's carbides, nitrides, oxides and phosphides free to grow and one atomic layer of the film within reach. Any carbon of its own can also become graphite, with no barrier, in a third such run, and in no other. In those three its own O, and its N except on a nitride, are crowded as its other fragments are. No other solid has a surface of its own, so the model can miss the growth of an oxide that ends a real window. The cycles ended sooner only where they repeated exactly, or were very slow to integrate. Any others are marked as still changing if their deposit varied by over 5% plus 0.005 atoms a nm² in the last 30, unless they swing. A swing's mean can depend on the time steps. Bare foreign adatoms that are under 1e-20 a site name no solid, unless the face also holds islands of them, or bare carbon chains.", "crowding": "A fragment's binding weakens as in DFT's layers of it, or of one with the same two or more atoms other than H, and steeply beyond the densest, which a small cell can make too sharp for a large ligand. Any other, and NH3, is raised by the layer's spreading pressure times its van der Waals footprint, and if it's volatile by at most its binding. Any attraction in DFT's layers is left out, unless single atoms gather into islands. A gas with a calculated vapour pressure counts as volatile above 1e-4 Pa, a sharp switch that can itself start or stop the growth. Only this cycle's own layers lend their curves, so another cycle on this face may crowd the same fragment differently. A molecule that may lie on top of the layer takes almost no room, so one that evaporates slowly can pile up past a layer. A metal complex's saddle is raised as its reactants are, and any other by the mean of its two sides. There are no hydrogen bonds between unlike species, so NH3 and H2O are hindered too much. In 5678 of our rev-vdW-DF2 calculations of a fragment or a saddle in a layer of another, made after this rule was chosen, the mean rise was 0.52 eV, and 0.80 eV by this rule, whose mean error was 0.50 eV (77% of the rises' mean size). 40% of those layers were of O, CO, Cl or F, and 75% on pure metals. A full layer can jam, since a step's products need their whole size in it, which can give a false lack of growth. Growth can be very sensitive to those sizes: making one residue 7% smaller cut one cycle's a hundredfold, and giving fragments that differ only in H their own sizes, in place of one, moved some onsets by over 200 K, in several functionals alike. The model also assumes that H crowds only H, that bare metal atoms crowd only each other, that a co-reactant's own O, N, halogen, Si, B, Al or Zn species crowd only each other (but for O beside a halide or oxide precursor), and that all the rest crowd each other. In DFT's layers those groups do crowd each other. The assumption stands in for a real layer's defects and for reactions on top of it, so the groups' amounts can add up to more than a real face holds. One further run has a single group. Where a layer was calculated in two cells, and its lone fragment binds more strongly in the wider one than in the narrower, that gain is left out, as is any smaller repulsion."}, "checks_against_measurements": ["This model missed our pass mark against published processes (70% of each outcome right, and temperatures within 50 K, better than guessing their median and 75% in order). So did an earlier version, whose cases guided its changes. It ran at its own doses, on flat faces, and is fitted to no case, but wasn't built blind to any. Growth counted, self-limited or not, at any temperature that the paper tried, unless one foreign solid stayed favoured. The figures are rev-vdW-DF2's. Its new cases are too few for a pass. Of 6 processes that grew the metal, it grew it in 3, but all of those are just old cases with one more dose. In 6 that grew an oxide or a nitride, it grew no metal, but nothing else either. For 7 precursors, its temperatures of decomposition were a mean 219 K from the published ones (42% of the absolute temperature; +162 K with its sign), or 120 K (23%; +40 K) if their carbon can become graphite, against 85 K for guessing their median. Many of the published ones are only upper bounds, and one is disputed. On the old cases, which are no test of the changes, it grew the metal in 19 of the 24 that did (RPBE in 4, and rev-vdW-DF2 in 2 if every adsorbate crowds every other), and wrongly in 3 of the 11 that didn't. It was off by 78 K (16%; +58 K) in 18 lowest reported temperatures of growth, against 47 K for guessing, and by 267 K (50%; +255 K) in 8 of decomposition, or 126 K (24%; +37 K) with graphite, against 86 K. Temperatures outside 50 to 650 °C count as those ends, and without graphite 9 of the 15 precursors didn't decompose below 650 °C. Most of the processes that grew the metal burn the ligands of Ru, Rh or Ir, and none confirms the model's growth from a chloride, or of a silicide or an aluminide.", "The model also missed our pass mark on published processes for Co, Cu, Ni, Pt, W and four nitrides, with no silicide or aluminide among them. They were listed beforehand, but the model was then changed after runs on closely related cycles, and a few weren't calculated. In rev-vdW-DF2 it grew the metal in 13 of 15 that did (7 if every adsorbate crowds every other, and 4 in RPBE), though two of those were only a Cu precursor's own decomposition. The count stayed at 13 until more of nitrogen's steps were added, which made it 14, but that came after these results had been seen, so the gain is no test. It grew the metal in just 2 of 12 more that had been set aside as poorer tests. It grew a conducting nitride in 2 of 10 that did, and only from 450 °C. Of 28 that gave an oxide, another nitride or nothing, it wrongly grew the conductor in 11 (4 with that crowding), and nothing in 14. With O₂ or O₃ as the only co-reactant, all 12 processes of Co, Cu, Ni and W really gave oxides, but it gave the metal in 7. It was off by a mean 122 K (23% of the absolute temperature; +89 K with its sign) in 11 lowest reported temperatures of growth, most of all on the nitrides, against 79 K for guessing their median. In 11 temperatures of decomposition, many only bounds and none on Cu or Ni, it was off by 264 K (51%; +264 K), or 135 K (26%; +84 K) with graphite, against 66 K. Those figures count as 650 °C the 2 that didn't grow below that, and the 7 that didn't decompose (1 with graphite).", "Against the tabulated enthalpies of 26 whole reactions of 12 precursors (halides, carbonyls and RuO₄), for each molecule of precursor, the mean absolute error was 1.57 eV (47% of the mean size) in rev-vdW-DF2, 1.59 (47%) in r²SCAN+rVV10, 1.94 (57%) in optB88-vdW and 1.76 (52%) in RPBE. Every one was too far uphill in every method, so the methods' spread doesn't show this error. VASP repeated three of them in all but RPBE, and was a further 0.05 to 0.36 eV uphill (2% to 13% of the error). In rev-vdW-DF2, 93 differences between them of over 0.3 eV (5.1 on average) were 15% off, and 95% had the right sign. So rev-vdW-DF2 missed our pass mark (0.5 eV and 15%). For 3 that burn two precursors' ligands, the mean absolute error was 5.53 eV (8.9% of the mean size) in rev-vdW-DF2, 4.46 (7.1%) in r²SCAN+rVV10, 5.67 (9.1%) in optB88-vdW and 4.88 (7.8%) in RPBE. So rev-vdW-DF2 missed our pass mark (the same).", "Against 15 barriers of small molecules on Ru, Rh, Ir and NiAl, derived from measurements (three are those of functionals that match molecular beams, one of them RPBE), the mean absolute error was 0.41 eV (46% of the mean size) in rev-vdW-DF2, 0.50 (55%) in r²SCAN+rVV10, 0.35 (39%) in optB88-vdW and 0.16 (18%) in RPBE. On average rev-vdW-DF2 put the 7 from the gas 0.56 eV (77%) too low, the 5 splittings on the surface 0.29 eV (31%) too low and the 3 recombinations 0.28 eV (22%) too high. In rev-vdW-DF2, 29 differences between them of over 0.2 eV (0.87 on average) were 58% off, and 86% had the right sign. So rev-vdW-DF2 missed our pass mark (0.2 eV and 25%, with differences under 50% off and 85% right in sign). RPBE met it. Trends between faces are barely tested. No measured case had a halogen, a precursor or a large ligand, or was on Mo or a silicide.", "Against 9 binding energies of H, O and small molecules on Ru, Rh and Ir, derived from measurements, the mean absolute error was 0.33 eV (29% of the mean size) in rev-vdW-DF2, 0.49 (43%) in r²SCAN+rVV10, 0.33 (29%) in optB88-vdW and 0.29 (25%) in RPBE. In rev-vdW-DF2, all of them were too strong. RPBE's error is mostly that of NH₃ and two alkanes, which it binds too weakly or not at all. In rev-vdW-DF2, 7 differences between them of over 0.2 eV (0.61 on average) were 25% off, and 100% had the right sign. So rev-vdW-DF2 missed our pass mark (0.2 eV and 25%, with differences under 50% off and 85% right in sign). Trends between faces are barely tested. No measured case had a halogen, a precursor or a large ligand, or was on Mo or a compound."], "this_network": {"fragments": 59, "steps": {"with a saddle": 80, "with no saddle on their lowest proposed path": 2}, "layers": 10}, "how_steps_are_given": "Each functional's list is the reaction energy and the barrier (electronic, in eV), and log10 of the rate constant per second at 200, 300 and 400 °C. All are for the bare face, and count from reactants that lie apart, so crowding changes them. A rate is the constant times each reactant's coverage, and a landing's is for one site at its dose's pressure. The bonds and the prefactor are rev-vdW-DF2's, and the prefactor goes with the electronic barrier at 300 °C. The lists of fastest steps rank only scissions, chosen transfers and desorption, and not additions or most other reverse steps, which may be faster.", "cycle": {"simulation": "rev-vdW-DF2's at 75 °C", "outcome": "unlimited growth", "its last cycle's balance for each Ni atom, to two figures, without traces but with side reactions, which an endless supply of gas can make huge": "Ni(CO)4(g) + 160000 chd(g) → Ni(s) + 160000 C6H6(g) + 4 CO(g) + 160000 H2(g)", "route": "One closed route along that cycle's net flows, for one unit of Ni. Others run beside it, so its net reaction needn't be the balance. On balance this route takes up no chd.", "net": {"reaction": "Ni(CO)4(g) → Ni(s) + 4 CO(g)", "electronic energy, and free energy at 200, 300 and 400 °C with each gas at 1 bar, in eV": {"rev-vdW-DF2": [2.85, 0.69, 0.28, -0.12], "r²SCAN+rVV10": [2.96, 0.81, 0.4, 0.0], "optB88-vdW": [2.76, 0.6, 0.19, -0.21], "RPBE": [2.65, 0.5, 0.09, -0.31]}, "agreement": "The functionals agree on the sign at 300 °C, where they differ by up to 0.31 eV, or 129% of its mean size.", "by_other_methods": {"about": "Enthalpy at 298 K, partly from measurement. The gases and the solid's free atoms are in each method, in Gaussians, with rev-vdW-DF2's vibrations. The atoms condense by their elements' measured enthalpies of sublimation (CRC Handbook, 2000), and a compound forms from its elements in rev-vdW-DF2. It has no spin–orbit coupling, whose lowering of a heavy atom would put deposition further downhill. No rate or simulation uses it. Against the tabulated enthalpies of 12 reductions of gaseous halides and oxides by H₂, the mean absolute error was 0.46 eV (20% of the mean size) in ωB97M-V, 0.55 (23%) in ωB97M(2) and 0.35 (15%) in CCSD(T). So ωB97M-V missed our pass mark (0.5 eV and 15%). On the 26 reactions by which the slabs' methods were checked, the mean absolute error was 0.72 eV (21% of the mean size) in ωB97M-V, 0.85 (25%) in ωB97M(2) and 0.32 (9.4%) in CCSD(T). On the 3 that burn ligands, the mean absolute error was 1.68 eV (2.7% of the mean size) in ωB97M-V, 1.68 (2.7%) in ωB97M(2) and 0.32 (2.1%) in CCSD(T) (on the 1 that gave a value). No scored case had Rh or Ir. The double hybrid ωB97M(2) can break down on Ni and Co complexes: it gives 4.0 eV for Ni(CO)4 → Ni + 4 CO, over twice CCSD(T)'s 1.9. No scored case had Co.", "enthalpy_at_25_°C_eV": {"CCSD(T)": 1.86, "ωB97M-V": 0.74, "ωB97M(2)": 4.01}}}, "doses": [{"dose": "Ni(CO)4", "sum": "Ni(CO)4(g) → Ni(s) + 4 CO(g)", "steps": [{"step": "Ni(CO)4(g) → Ni(CO)4*", "rev-vdW-DF2": [-2.75, 0.0, 3.8, 3.7, 3.7], "r²SCAN+rVV10": [-3.07, 0.0, 3.8, 3.7, 3.7], "optB88-vdW": [-2.69, 0.0, 3.8, 3.7, 3.7], "RPBE": [-1.13, 0.0, 3.8, 3.7, 3.7]}, {"step": "Ni(CO)4* → Ni(CO)3* + CO*", "note": "Its lowest proposed path had no saddle. Any further barrier is the height of a pose on that path over the lowest one.", "rev-vdW-DF2": [-1.15, 0.0, 13.0, 13.1, 13.1], "r²SCAN+rVV10": [-1.12, 0.0, 13.0, 13.1, 13.1], "optB88-vdW": [-1.01, 0.0, 13.0, 12.9, 12.7], "RPBE": [-0.65, 0.03, 11.1, 11.1, 11.1], "log10_prefactor": 13.1}, {"step": "Ni(CO)3* → Ni(CO)2* + CO*", "note": "Its lowest proposed path had no saddle. Any further barrier is the height of a pose on that path over the lowest one.", "rev-vdW-DF2": [-0.18, 0.0, 13.0, 13.1, 13.1], "r²SCAN+rVV10": [0.09, 0.09, 11.8, 12.0, 12.2], "optB88-vdW": [-0.14, 0.0, 13.0, 13.1, 13.1], "RPBE": [-0.3, 0.0, 13.0, 13.1, 13.1], "log10_prefactor": 13.1}, {"step": "Ni(CO)2* → Ni(CO)* + CO*", "rev-vdW-DF2": [0.11, 0.24, 9.8, 10.3, 10.6], "r²SCAN+rVV10": [0.1, 0.2, 10.2, 10.6, 10.9], "optB88-vdW": [0.04, 0.17, 10.5, 10.8, 11.1], "RPBE": [0.01, 0.18, 10.4, 10.8, 11.0], "bonds_at_the_saddle": "Ni–O 3.23 Å", "log10_prefactor": 12.4}, {"step": "Ni(CO)* → Ni* + CO*", "rev-vdW-DF2": [-0.03, 0.09, 11.7, 11.9, 12.0], "r²SCAN+rVV10": [0.11, 0.16, 11.0, 11.3, 11.5], "optB88-vdW": [-0.06, 0.06, 12.0, 12.1, 12.2], "RPBE": [-0.14, 0.01, 12.6, 12.6, 12.6], "bonds_at_the_saddle": "Ni–C 2.98 Å", "log10_prefactor": 12.7}, {"step": "CO* → CO(g)", "times": "4", "rev-vdW-DF2": [2.01, 2.01, -4.7, -1.1, 1.4], "r²SCAN+rVV10": [2.03, 2.03, -4.9, -1.3, 1.2], "optB88-vdW": [1.93, 1.93, -3.9, -0.4, 2.0], "RPBE": [1.48, 1.48, 1.0, 3.6, 5.4], "log10_prefactor": 16.5}, {"step": "Ni* → Ni(s)", "reaction_energy_eV": {"rev-vdW-DF2": -1.17, "r²SCAN+rVV10": -1.26, "optB88-vdW": -1.11, "RPBE": -1.05}}]}]}, "competing_reactions": {"fastest_steps_of_each_reactant_and_ligand": {"Ni(CO)4*": [{"step": "Ni(CO)4* → Ni(CO)3* + CO*", "values": "as above"}, {"step": "Ni(CO)4* → Ni(CO)4(g)", "rev-vdW-DF2": [2.75, 2.75, -11.8, -6.8, -3.3], "r²SCAN+rVV10": [3.07, 3.07, -15.1, -9.6, -5.7], "optB88-vdW": [2.69, 2.69, -11.1, -6.2, -2.8], "RPBE": [1.13, 1.13, 5.5, 7.5, 8.9], "log10_prefactor": 17.4}], "chd*": [{"step": "chd* → cyclo[CH2CHCHCHCHCH]* + H*", "rev-vdW-DF2": [-0.55, 0.15, 12.5, 12.6, 12.6], "r²SCAN+rVV10": [-0.64, 0.11, 12.8, 12.9, 12.9], "optB88-vdW": [-0.47, 0.26, 11.3, 11.6, 11.8], "RPBE": [-0.35, 0.3, 10.8, 11.2, 11.5], "bonds_at_the_saddle": "C–H 1.38 Å", "log10_prefactor": 13.8}, {"step": "chd* → chd(g)", "rev-vdW-DF2": [1.8, 1.8, -1.3, 2.0, 4.3], "r²SCAN+rVV10": [1.96, 1.96, -3.0, 0.6, 3.1], "optB88-vdW": [1.71, 1.71, -0.4, 2.7, 4.9], "RPBE": [0.13, 0.13, 13.0, 13.1, 13.1], "log10_prefactor": 17.8}], "CO*": [{"step": "CO* → CO(g)", "values": "as above"}, {"step": "CO* → C* + O*", "rev-vdW-DF2": [1.17, 2.83, -17.4, -12.2, -8.6], "r²SCAN+rVV10": [1.05, 2.79, -17.0, -11.9, -8.3], "optB88-vdW": [1.19, 2.84, -17.6, -12.3, -8.7], "RPBE": [1.51, 3.11, -20.4, -14.7, -10.7], "bonds_at_the_saddle": "C–O 1.83 Å", "log10_prefactor": 12.7}]}, "the_precursor_alone": {"about": "One dose and purge of the precursor on the clean face at 400 °C, in rev-vdW-DF2's simulation.", "gases_given_off_less_taken_up_per_nm2": {"CO(g)": 620000, "Ni(CO)4(g)": -160000}, "left_on_each_nm2": {}, "one_of_its_routes": "Ni(CO)4(g) → Ni(s) + 4 CO(g)", "steps": [{"step": "Ni(CO)4(g) → Ni(CO)4*", "values": "as above"}, {"step": "Ni(CO)4* → Ni(CO)3* + CO*", "values": "as above"}, {"step": "Ni(CO)3* → Ni(CO)2* + CO*", "values": "as above"}, {"step": "Ni(CO)2* → Ni(CO)* + CO*", "values": "as above"}, {"step": "Ni(CO)* → Ni* + CO*", "values": "as above"}, {"step": "CO* → CO(g)", "times": "4", "values": "as above"}, {"step": "Ni* → Ni(s)", "values": "as above"}]}, "by_thermodynamics": {"about": "Each reactant's most favourable overall reaction by itself or with the film, whatever its rate, among the calculated solids and this network's gases, by rev-vdW-DF2's free energy at 300 °C.", "Ni(CO)4": {"reaction": "Ni(CO)4(g) → Ni(s) + 2 C(s) + 2 CO2(g)", "electronic energy, and free energy at 200, 300 and 400 °C with each gas at 1 bar, in eV": {"rev-vdW-DF2": [-2.22, -2.36, -2.4, -2.44], "r²SCAN+rVV10": [-2.35, -2.49, -2.53, -2.57], "optB88-vdW": [-2.1, -2.24, -2.28, -2.31], "RPBE": [-1.62, -1.76, -1.8, -1.84]}, "agreement": "The functionals agree on the sign at 300 °C, where they differ by up to 0.73 eV, or 32% of its mean size."}, "chd": {"reaction": "chd(g) → 4 C(s) + 2 CH4(g)", "electronic energy, and free energy at 200, 300 and 400 °C with each gas at 1 bar, in eV": {"rev-vdW-DF2": [-2.61, -3.19, -3.29, -3.38], "r²SCAN+rVV10": [-2.76, -3.33, -3.44, -3.53], "optB88-vdW": [-2.65, -3.22, -3.32, -3.42], "RPBE": [-2.14, -2.71, -2.81, -2.91]}, "agreement": "The functionals agree on the sign at 300 °C, where they differ by up to 0.63 eV, or 20% of its mean size."}}, "decomposition_in_the_gas": {"method": "Single points in Gaussian bases in our DFT code, on PBE0-D3(BJ) structures, for the single steps that a search with the learned potential OrbMol-v2 found likeliest. Saddles have transition-state theory's rates, and bonds that break without one a ceiling, from rejoining at every collision. The rates are for 10 Pa of the vapour in 100 Pa of N2, and are forward ones alone, so less is lost where the products rejoin. Surfaces, chains and routes of several steps aren't counted, and can be far faster. Against 5 measured rates of silanes' and aluminium alkyls' eliminations at high pressure, the rates were off by a mean factor of 18.1 in ωB97M-V, 19.8 in PBE0-D3(BJ) and 86.0 in r²SCAN-D4. As free-energy barriers, in ωB97M-V, 8 differences between them of over 0.2 eV (0.68 on average) were 29% off, and 100% had the right sign. So ωB97M-V missed our pass mark (tenfold, with differences under 50% off and 85% right in sign). No transition metal's rate was checked, nor the slowing at low pressure. These rates aren't in the simulation.", "Ni(CO)4": {"fastest_at_400_°C": "Ni(CO)4 → Ni(CO)3 + CO", "doubts": ["Some of these results are doubtful; see the notes after them."], "log10 of a ceiling on the calculated channels' forward rate per second at 200, 300 and 400 °C": {"ωB97M-V": [4.4, 5.4, 6.0], "PBE0-D3(BJ)": [3.4, 4.7, 5.5], "r²SCAN-D4": [1.8, 3.6, 4.7], "ωB97M(2)": [0.3, 2.5, 3.9], "CCSD(T)": [2.6, 4.2, 5.1]}, "notes_on_the_results": {"doubts": ["ωB97M-V's energy of Ni(CO)4 → Ni(CO)3 + CO is 29 kJ/mol below CCSD(T)'s 131 (both electronic), so the main value is unsure."]}}, "chd": {"fastest_at_400_°C": "chd → cyclo[CH2CHCHCHCHCH] + H", "doubts": ["A molecule with a ring or a multiple bond often falls apart fastest by a shift of hydrogen, a retro-ene step or its ring's opening, which the total lacks."], "log10 of a ceiling on the calculated channels' forward rate per second at 200, 300 and 400 °C": {"ωB97M-V": [-17.9, -11.9, -7.6], "PBE0-D3(BJ)": [-15.8, -10.2, -6.2], "r²SCAN-D4": [-14.8, -9.3, -5.4], "ωB97M(2)": [-18.4, -12.3, -7.9], "CCSD(T)": [-18.5, -12.3, -8.0]}}}}, "simulated_growth": {"about": "Simulated every 25 °C. Growth is the metal's atoms a nm² in the last cycle, and counts from 0.15. It's unlimited, as in chemical vapour deposition, if it's over 30 or if a dose of the precursor by itself still deposits over a quarter as much after 200 to 1,900 s of it, on the shared steps, which lack any traps or routes that this cycle's add. That deposit may then still be changing, by tenfold or more. What one reactant deposits otherwise is named at about that share, and etching is a net loss of the metal. Such rates assume an endless supply of gas. Self-limited growth needn't be saturated, since the cycle may clear the residues that stop a reactant by itself. A window is where growth is self-limited, the metal's share of the deposit is within 9 at.% of the film's, the precursor doesn't go on depositing with its residues, and no foreign solid is named. One is named only if it's favoured at the end of every dose (in unlimited growth, of the precursor's), among the elements and the incomplete set of compounds, nearly all binary, that were calculated. The face also has to hold over one atom a nm² of each of its foreign elements, even if only in whole ligands, so a solid may be favoured within a window too. Of several, the one that gains most for each of its atoms is named, though another may be more stable. All four functionals put every checked deposition from a halide, a carbonyl or RuO4 too far uphill, by about half of its enthalpy's mean size, so a lack of growth, or etching, may be false even where they agree.", "doubt": "With no Hubbard U, rev-vdW-DF2 forms NiO from its elements with a static energy of -1.50 eV, 40% less in size than r²SCAN+rVV10's -2.51, so it may miss an oxide. The precursor's carbon has no sink in the model's main runs, so any that stays shuts the face, and limits the growth by assumption. A lack of deposition by the precursor alone, or a window's upper end, is therefore no sign that it's stable. In the other limit, if its carbon can also become graphite with no barrier, which may be too easy, the precursor alone first goes on depositing at 75 °C in rev-vdW-DF2. Only bare C atoms and chains become graphite, so any other fragments can jam the face, and delay that by over 100 K.", "rev-vdW-DF2": {"outcomes": {"50 °C": "no growth of Ni", "75 to 100 °C": "unlimited growth", "125 to 650 °C": "unlimited growth, with solid C favoured"}, "°C": [100, 150, 200, 250, 300, 350, 400], "Ni in a cycle": [3.4, 130, 1600, 8600, 55000, 100000, 150000], "Ni from the precursor alone, with no sink for its carbon": [3.4, 130, 2200, 22000, 120000, 160000, 160000], "Ni from the precursor alone, if its residues can form solids, and its carbon graphite, with no barrier": [3.4, 130, 2200, 22000, 120000, 160000, 160000], "C left in broken ligands by its first dose": [0, 0, 0, 0, 0, 0, 0], "at_50_°C_where_the_cycles_give_no_growth": {"left_on_each_nm2": {"CO*": 9.5, "H*": 6.4}, "most_limiting_step": "CO* → CO(g), in the dose and purge of Ni(CO)4. Its barrier on the bare face is 2.01 eV. Made ten times faster both ways, it raises the growth a few cycles later from 0.029 to 0.2, the most of 7 tried that pile up no residue. Over the last 20 of 200 more cycles the mean growth is 0.2 with that haste, and 0.029 without."}}, "r²SCAN+rVV10": {"outcomes": {"50 °C": "no growth of Ni", "75 to 650 °C": "unlimited growth, with solid C favoured"}, "°C": [100, 150, 200, 250, 300, 350, 400], "Ni in a cycle": [1.2, 37, 620, 5600, 30000, 100000, 160000], "Ni from the precursor alone, with no sink for its carbon": [1.3, 44, 870, 9500, 64000, 160000, 160000], "Ni from the precursor alone, if its residues can form solids, and its carbon graphite, with no barrier": [1.3, 44, 870, 9500, 64000, 160000, 160000], "C left in broken ligands by its first dose": [0, 0, 0, 0, 0, 0, 0], "at_50_°C_where_the_cycles_give_no_growth": {"left_on_each_nm2": {"H*": 18, "CO*": 9.5}, "most_limiting_step": "CO* → CO(g), in the dose and purge of Ni(CO)4. Its barrier on the bare face is 2.03 eV. Made ten times faster both ways, it raises the growth a few cycles later from 0.027 to 0.18, the most of 12 tried that pile up no residue. Over the last 20 of 200 more cycles the mean growth is 0.18 with that haste, and 0.027 without."}}, "optB88-vdW": {"outcomes": {"50 °C": "no growth of Ni", "75 to 100 °C": "unlimited growth", "125 to 650 °C": "unlimited growth, with solid C favoured"}, "°C": [100, 150, 200, 250, 300, 350, 400], "Ni in a cycle": [10, 350, 5400, 42000, 160000, 160000, 160000], "Ni from the precursor alone, with no sink for its carbon": [10, 350, 5400, 47000, 160000, 160000, 160000], "Ni from the precursor alone, if its residues can form solids, and its carbon graphite, with no barrier": [10, 350, 5400, 47000, 160000, 160000, 160000], "C left in broken ligands by its first dose": [0, 0, 0, 0, 0, 0, 0], "at_50_°C_where_the_cycles_give_no_growth": {"left_on_each_nm2": {"CO*": 9.5, "H*": 0.85}, "most_limiting_step": "CO* → CO(g), in the dose and purge of Ni(CO)4. Its barrier on the bare face is 1.93 eV. Made ten times faster both ways, it raises the growth a few cycles later from 0.11 to 0.73, the most of 10 tried that pile up no residue. Over the last 20 of 200 more cycles the mean growth is 0.73 with that haste, and 0.11 without."}}, "RPBE": {"outcomes": {"50 to 150 °C": "unlimited growth", "175 °C": "unlimited growth, with solid C favoured", "200 °C": "unlimited growth", "225 to 400 °C": "unlimited growth, with solid C favoured", "425 to 650 °C": "unlimited growth"}, "°C": [100, 150, 200, 250, 300, 350, 400], "Ni in a cycle": [740, 12000, 80000, 170000, 170000, 160000, 160000], "Ni from the precursor alone, with no sink for its carbon": [740, 12000, 80000, 170000, 170000, 160000, 160000], "Ni from the precursor alone, if its residues can form solids, and its carbon graphite, with no barrier": [740, 12000, 80000, 170000, 170000, 160000, 160000], "C left in broken ligands by its first dose": [0, 0, 0, 0, 0, 0, 0]}, "rev-vdW-DF2, if every adsorbate crowds every other": {"50 °C": "no growth of Ni", "75 to 125 °C": "unlimited growth", "150 to 650 °C": "unlimited growth, with solid C favoured"}}, "one_simulated_cycle": {"about": "Cycle 3 of rev-vdW-DF2's simulation at 75 °C, on each nm². Only the largest amounts are given.", "doses": [{"dose": "Ni(CO)4", "gases_given_off_less_taken_up": {"CO(g)": 1.5, "Ni(CO)4(g)": -0.38, "H2(g)": 0.37}, "left_after_its_purge": {"CO*": 9.5, "H*": 0.69}}, {"dose": "chd", "gases_given_off_less_taken_up": {"chd(g)": -59000, "C6H6(g)": 59000, "H2(g)": 59000, "cyclo[CH2CH2CH2CH2CHCH](g)": 0.0075}, "left_after_its_purge": {"CO*": 9.5, "H*": 1.4}}]}, "simulated_window_up_to_400_°C": {"rev-vdW-DF2": "none", "r²SCAN+rVV10": "none", "optB88-vdW": "none", "RPBE": "none", "agreement": "No functional has one.", "rev-vdW-DF2, if every adsorbate crowds every other": "none"}}